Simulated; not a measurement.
{"formula": "Li3SmS3", "space_group": "R-3", "property": "refractive index and optical absorption", "method": {"name": "r²SCAN by independent particles, moved to HSE06's gap, without excitons, local fields, phonons or spin–orbit coupling", "program": "our DFT code", "known_error": "We have no test with 4f electrons held in the core, and in our tests on 54 other crystals with direct gaps over 1.2 eV, it missed the refractive index measured below the gap by 3% on average."}, "notes": ["The 4f electrons of Sm are held in the core, so every transition from or to them is missing, and the real crystal can absorb light below these onsets.", "The onsets share the error of HSE06's gap. In our tests on six semiconductors with 4f electrons in the core, HSE06's gap was narrower than the measured one, mostly an edge of absorption, by 0.35 eV on average and by up to 0.6.", "Coordinates of k are in the reciprocal axes of the conventional cell.", "The remaining notes are on the crystal's structure and ground state.", "Sm is calculated as trivalent, with its 4f electrons held in the core, so their moment and levels are left out. Its PAW file is pslibrary's, regenerated with an added f projector that was set by agreement with VASP.", "Sm's empty 4f level may really lie below the conduction band, and narrow the gap.", "The gap in r²SCAN is usually too narrow, unless a real 4f level lies inside it."], "values": {"refractive_index_at_long_wavelengths": 2.13, "electronic_permittivity": 4.55, "refractive_index_at_589_nm": 2.22, "refractive_index_at_589_nm_by_polarisation": {"across c": 2.21, "along c": 2.25}, "birefringence_at_long_wavelengths": 0.028, "birefringence_at_589_nm": 0.034, "abbe_number": 17, "onset_of_direct_absorption_at_1_per_μm_eV": 4.14, "onset_above_band_gap_eV": 0.33, "onset_of_direct_absorption_at_10_per_μm_eV": 4.3, "direct_absorption_at_589_nm_per_μm": 0, "efficiency_of_an_ideal_solar_cell_0.5_μm_thick_by_direct_absorption_percent": 0.0}, "structure": {"cell": {"a": 7.041, "c": 19.607}, "sites": [["Li", "18f", 0.01, 0.3065, 0.1224], ["Sm", "6c", 0, 0, 0.3336], ["S", "18f", 0.0038, 0.3636, 0.915]], "relaxed_in": "r²SCAN", "starting_structure": "a calculated one from the Alexandria database"}, "ground_state": {"method": "r²SCAN", "program": "our DFT code", "energy_above_hull_meV_per_atom": 13, "magnetic_order_without_4f_moments": "none"}, "notes_on_the_results": {"notes": ["Every transition is moved up by 0.58 eV, which makes the least direct gap 4.10 eV, as in HSE06. The band gap in HSE06 is 3.80 eV, and without phonons nothing is absorbed between the two.", "The transition across r²SCAN's least direct gap, at a point near k = (0, 0.44, 0.06), is forbidden or nearly so: its Kane energy 2|p|²/m is under 0.01 eV. The first transition at that point whose mean Kane energy is 1 eV or more lies 0.39 eV higher.", "Some polarisation reaches 1 per μm at 4.11 eV, and at 4.21 eV all of them do, a spread of 0.10 eV. By axis, it is first reached at 4.21 eV across c and 4.11 eV along c.", "Up to 11 eV, the mean ε₂, smoothed by 0.1 eV, has peaks of 6.9 at 4.8 eV and 7.9 at 7.6 eV."]}, "run_times": {"this_property": ["Our DFT code, HSE06 single point with band energies (14 atoms, 25 k-points, bands at 4 k-points): 42 s on 16 vCPUs (Intel Xeon).", "Our DFT code, r²SCAN single point with independent-particle optics (14 atoms, 4×4×4 k-mesh, 103 bands, k·p interpolation between the k-points): 40 s on 4 vCPUs (Intel Xeon).", "Our DFT code, r²SCAN single point with independent-particle optics (14 atoms, 4×4×4 k-mesh, 1 k-point for the optics, 39 empty bands): 13 s on 4 vCPUs (Intel Xeon).", "Together these used 15 vCPU-minutes."]}}